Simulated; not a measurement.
{"formula": "K3Cu3Th2S7", "space_group": "Cmcm", "property": "relaxed structure and ground state", "method": {"name": "B3LYP", "program": "dft", "in_general": "The crystal is relaxed with density functional theory in a plane-wave PAW code, using B3LYP, a hybrid functional that was fitted to molecules, with a fifth of exact exchange, with spin. DFT starts from a learned potential's guess (PET-MAD or PET-OMat) where that lies near the starting structure, and from the starting structure too where the guess goes far. A few collinear magnetic orders are tried wherever a moment survives, and the relaxation keeps the starting symmetry unless such an order lowers it. All this is at 0 K, for perfectly ordered crystals, without zero-point energy, spin–orbit coupling, a Hubbard U or long-range dispersion forces. Here r²SCAN relaxes each crystal first and searches its magnetic orders. B3LYP then relaxes it again on a coarser k-mesh, and its energy is corrected to the usual mesh by the change that r²SCAN shows between the two. In HSE06, where we tested it, that leaves an error of about 2 meV per atom in an insulator, and up to 20 in a metal. Where both functionals give a crystal no moments and a gap of over 0.15 eV, and r²SCAN shows that the coarser mesh displaces its structure, that is corrected in the same way.", "caveats": ["Its structure was published in Pbcn, which lies within 0.1 Å of Cmcm, the group used here."]}, "notes": ["Thorium has no stable isotope, so this crystal is radioactive."], "values": {"volume_Å3_per_atom": 25.26, "density_g_per_cm3": 4.37, "formation_energy_eV_per_atom": -1.577, "band_gap_eV": 2.9, "least_direct_gap_eV": 2.9, "magnetic_order": "none"}, "structure": {"cell": {"a": 4.144, "b": 14.544, "c": 25.152}, "sites": [["K", "4c", 0, 0.0682, 0.25], ["K", "8f", 0, 0.4542, 0.5638], ["Cu", "4c", 0, 0.3405, 0.25], ["Cu", "8f", 0, 0.2625, 0.0369], ["Th", "8f", 0, 0.193, 0.6421], ["S", "4c", 0, 0.7475, 0.25], ["S", "8f", 0, 0.1429, 0.5342], ["S", "8f", 0, 0.1828, 0.1203], ["S", "8f", 0, 0.429, 0.1712]], "relaxed_in": "B3LYP", "starting_structure": "a calculated one from the Materials Project", "before_relaxation": {"space_group": "Cmcm", "cell": {"a": 4.068, "b": 14.262, "c": 24.76}, "sites": [["K", "4c", 0, 0.0692, 0.25], ["K", "8f", 0, 0.4539, 0.5622], ["Cu", "4c", 0, 0.3406, 0.25], ["Cu", "8f", 0, 0.2633, 0.0376], ["Th", "8f", 0, 0.1908, 0.6419], ["S", "4c", 0, 0.7488, 0.25], ["S", "8f", 0, 0.1426, 0.5326], ["S", "8f", 0, 0.1825, 0.12], ["S", "8f", 0, 0.4334, 0.1726]]}}, "measured": ["Measured at an unlisted temperature, in space group Pbcn: a = 4.051 Å, b = 14.023 Å and c = 24.633 Å (Selby et al., Inorganic Chemistry, 2005; COD 4309517). The relaxed volume is 8.3% larger. The relaxed crystal is more symmetric than the measured one: its cell's shape differs by strains of up to 1.0%, and its atoms are displaced by up to 0.10 Å. The measured crystal has twice as many atoms in its primitive cell."], "notes_on_the_results": {"notes": ["Relaxed K₃Cu₃Th₂S₇: space group Cmcm, 30 atoms in the primitive cell, 25.26 Å³ per atom, 4.37 g/cm³", "Neighbours: K1 has 8 S (2 at 3.33, 4 at 3.51 and 2 at 3.66 Å). K2 has 7 S (1 at 3.19, 2 at 3.21 and 4 at 3.52 Å) and 1 K at 3.47 Å. Cu1 has 4 S (2 at 2.36 and 2 at 2.47 Å) and 4 Th at 3.45 Å [CuS₄ tetrahedron, angles 107 to 114°]. Cu2 has 4 S (1 at 2.40 and 3 at 2.49 Å), 2 Cu at 2.81 Å and 2 Th at 3.42 Å [CuS₄ tetrahedron]. Th has 6 S at 2.80 to 2.85 Å and 4 Cu (2 at 3.42 and 2 at 3.45 Å) [ThS₆ octahedron, angles 85 to 95°]. S1 has 2 Cu at 2.47 Å (114° apart), 2 Th at 2.85 Å and 2 K at 3.33 Å. S2 has 3 Cu at 2.49 Å, 1 Th at 2.81 Å and 4 K at 3.52 Å. S3 has 1 Cu at 2.40 Å, 2 Th at 2.80 Å and 3 K (2 at 3.21 and 1 at 3.66 Å). S4 has 1 Cu at 2.36 Å, 2 Th at 2.83 Å and 3 K (1 at 3.19 and 2 at 3.51 Å). The shortest K–Cu distance is 3.77 Å.", "Formation energy: −1.577 eV per atom, from bcc K (space group Im-3m), fcc Cu (space group Fm-3m), fcc Th (space group Fm-3m) and orthorhombic S₈ (space group Fddd).", "Magnetism: no moments.", "r²SCAN had relaxed the crystal to 23.67 Å³ per atom.", "Band gap (B3LYP): 2.90 eV, direct, at the zone-boundary point k = (0, 1, 0). On this structure r²SCAN's gap is 1.70 eV, and direct. Here k is in the reciprocal axes of the conventional cell."]}, "run_times": {"this_calculation": ["The learned potential PET-MAD, first guess at the structure, which DFT may not use (30 atoms): 20 s on 4 vCPUs (AMD EPYC).", "r²SCAN single point, 3 runs (30 atoms): from 13 s (20 k-points, spin-polarised) to 18 s (54 k-points) on 16 vCPUs (AMD EPYC), summing to 44 s.", "r²SCAN single point (30 atoms, 12 k-points): 12 s on 4 vCPUs (AMD EPYC).", "r²SCAN relaxation (30 atoms, 20 k-points, 5 steps): 17 s on 16 vCPUs (AMD EPYC).", "B3LYP relaxation (30 atoms, 12 k-points, 6 steps): 3.6 min on 32 vCPUs (AMD EPYC).", "r²SCAN single point with band energies, 3 runs (30 atoms, 20 k-points): from 10 s (bands at 7 k-points) to 32 s (bands at 43 k-points) on 16 vCPUs (AMD EPYC), summing to 57 s.", "B3LYP single point with band energies (30 atoms, 15 k-points, bands at 1 k-point): 39 s on 32 vCPUs (AMD EPYC).", "Together these used 2.8 vCPU-hours."]}}